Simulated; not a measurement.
{"series": "the step X–H → bare X + H in a nearby bond, in a cell of charge +1 (X is the site's own atom), at the dangling bonds in a stack of Al₂O₃ on Si(001)", "what_changes": "the site", "about": "These values are gathered from the members' own records, and the series may have further members that aren't given here. A pair of members is compared in the methods that have both. The methods disagree on it if two put it in opposite orders, each by more than any stated margin, and it's otherwise too close to tell if one is within that margin. Signs are counted likewise. A percentage is null where the mean size is within the margin. Agreement between methods doesn't show that they're right.", "quantities": [{"quantity": "the reverse barrier, in eV", "methods_and_checks": ["Plane-wave PAW DFT, with waves that fade out about a cutoff of 510 eV and end at 561, the one k-point (¼, ¼, ¼) and 0.01 eV of Gaussian smearing. A learned potential proposed each route, and r²SCAN and HSE06 each relaxed its ends and its elastic band, unless a member's note says otherwise. The other hybrids are single points on HSE06's path, and the other functionals on r²SCAN's. Each member has its own lowest route, so the partner atoms can differ, as well as what the series changes. A route has a start and an end. Each is this route's own local minimum, with the reactants or the products side by side, and their lowest form can lie well under it. Against 10 measured activation energies of H₂'s reaction with dangling bonds and of the H's loss, with zero-point terms, HSE06 was 0.35 eV off on average (16% of their size). That missed our marks, but beat predicting no change between like cases. The others' mean misses were: HISS 0.36 eV (17%), r²SCAN 0.39 eV (18%). At the Si and Ge of a channel, its barriers counted from H₂ in the gas were on average 0.33 eV too low (21%), and its energies to free an H atom 0.48 eV too high (18%). Some of the measured barriers count from H₂ dissolved in the oxide, which could move that first error by 0.1 eV (6%) either way. Those are all in Si, SiGe, SiC or SiO₂, and no other material's, passivant's or step's energy was checked. For Al₂O₃ on Si(001), the HSE06 barrier for holes from Si into amorphous Al₂O₃, as a mean over its interfaces, is 0.44 eV (14%) under the median of 4 laboratories' measurements, which span 0.8 eV. For Al₂O₃ on Si(001), the HSE06 barrier for electrons from the valence edge of Si into amorphous Al₂O₃, as a mean over its interfaces, is 0.74 eV (22%) under the median of 2 laboratories' measurements. On Al₂O₃ on Si(001): The disorder of so small a cell leaves a built-in field of about 0.7 V/nm in the film, in HSE06, which shifts its levels with depth."], "members": [{"member": "a dangling bond on Si, backed by three Si, at H108, 0.9 Å into the Si from interface 1, the upper (001) face of Si under Al₂O₃", "note": "In r²SCAN another route's end, with the products placed otherwise, lies 0.21 eV under this one's, so the barrier from there is that much higher.", "HSE06": 0.46, "HISS": 0.61, "r²SCAN": 0.41}, {"member": "a dangling bond on Si, backed by three Si, at H126, 0.5 Å into the Si from interface 2, the lower (001) face of Si under Al₂O₃", "HSE06": 0.7, "HISS": 0.85, "r²SCAN": 0.65}, {"member": "a dangling bond on Si, backed by two Si and one O, at H114, 0.6 Å into the Si from interface 1, the upper (001) face of Si under Al₂O₃", "HSE06": 0.73, "HISS": 0.84, "r²SCAN": 0.73}, {"member": "a dangling bond on Si, backed by two Si and one O, at H120, 0.6 Å into the Si from interface 2, the lower (001) face of Si under Al₂O₃", "HSE06": 0.59, "HISS": 0.73, "r²SCAN": 0.56}], "agreement": {"margin": 0.05, "all methods": {"on_each_member's_sign": {"agree": 4, "disagree": 0}, "on_each_pair's_order": {"agree": 5, "disagree": 0, "too_close_to_tell": 1}}, "HISS against HSE06": {"on_each_member's_sign": {"agree": 4, "disagree": 0}, "on_each_pair's_order": {"agree": 5, "disagree": 0, "too_close_to_tell": 1}, "mean_difference": 0.138, "mean_absolute_difference_as_percent_of_the_mean_size": 22.2, "mean_absolute_difference_in_changes_between_members_as_percent_of_their_mean_size": 14.1}, "r²SCAN against HSE06": {"on_each_member's_sign": {"agree": 4, "disagree": 0}, "on_each_pair's_order": {"agree": 5, "disagree": 0, "too_close_to_tell": 1}, "mean_difference": -0.0325, "mean_absolute_difference_as_percent_of_the_mean_size": 5.2, "mean_absolute_difference_in_changes_between_members_as_percent_of_their_mean_size": 18.5}}}, {"quantity": "the top's height over the separated reactants, with the site neutral, any molecule in the gas and any carrier at the band edge of Si, in eV", "methods_and_checks": ["Plane-wave PAW DFT, with waves that fade out about a cutoff of 510 eV and end at 561, the one k-point (¼, ¼, ¼) and 0.01 eV of Gaussian smearing. A learned potential proposed each route, and r²SCAN and HSE06 each relaxed its ends and its elastic band, unless a member's note says otherwise. The other hybrids are single points on HSE06's path, and the other functionals on r²SCAN's. Each member has its own lowest route, so the partner atoms can differ, as well as what the series changes. A route has a start and an end. Each is this route's own local minimum, with the reactants or the products side by side, and their lowest form can lie well under it. Against 10 measured activation energies of H₂'s reaction with dangling bonds and of the H's loss, with zero-point terms, HSE06 was 0.35 eV off on average (16% of their size). That missed our marks, but beat predicting no change between like cases. The others' mean misses were: HISS 0.36 eV (17%), r²SCAN 0.39 eV (18%). At the Si and Ge of a channel, its barriers counted from H₂ in the gas were on average 0.33 eV too low (21%), and its energies to free an H atom 0.48 eV too high (18%). Some of the measured barriers count from H₂ dissolved in the oxide, which could move that first error by 0.1 eV (6%) either way. Those are all in Si, SiGe, SiC or SiO₂, and no other material's, passivant's or step's energy was checked. For Al₂O₃ on Si(001), the HSE06 barrier for holes from Si into amorphous Al₂O₃, as a mean over its interfaces, is 0.44 eV (14%) under the median of 4 laboratories' measurements, which span 0.8 eV. For Al₂O₃ on Si(001), the HSE06 barrier for electrons from the valence edge of Si into amorphous Al₂O₃, as a mean over its interfaces, is 0.74 eV (22%) under the median of 2 laboratories' measurements. On Al₂O₃ on Si(001): The disorder of so small a cell leaves a built-in field of about 0.7 V/nm in the film, in HSE06, which shifts its levels with depth."], "members": [{"member": "a dangling bond on Si, backed by three Si, at H108, 0.9 Å into the Si from interface 1, the upper (001) face of Si under Al₂O₃", "note": "In r²SCAN another route's end, with the products placed otherwise, lies 0.21 eV under this one's, so the barrier from there is that much higher.", "HSE06": 1.82, "HISS": 1.86, "r²SCAN": 1.93}, {"member": "a dangling bond on Si, backed by three Si, at H126, 0.5 Å into the Si from interface 2, the lower (001) face of Si under Al₂O₃", "HSE06": 2.29, "HISS": 2.29, "r²SCAN": 2.41}, {"member": "a dangling bond on Si, backed by two Si and one O, at H114, 0.6 Å into the Si from interface 1, the upper (001) face of Si under Al₂O₃", "HSE06": 2.21, "HISS": 2.23, "r²SCAN": 2.33}, {"member": "a dangling bond on Si, backed by two Si and one O, at H120, 0.6 Å into the Si from interface 2, the lower (001) face of Si under Al₂O₃", "HSE06": 2.31, "HISS": 2.33, "r²SCAN": 2.43}], "agreement": {"margin": 0.05, "all methods": {"on_each_member's_sign": {"agree": 4, "disagree": 0}, "on_each_pair's_order": {"agree": 5, "disagree": 0, "too_close_to_tell": 1}}, "HISS against HSE06": {"on_each_member's_sign": {"agree": 4, "disagree": 0}, "on_each_pair's_order": {"agree": 5, "disagree": 0, "too_close_to_tell": 1}, "mean_difference": 0.02, "mean_absolute_difference_as_percent_of_the_mean_size": 0.9, "mean_absolute_difference_in_changes_between_members_as_percent_of_their_mean_size": 7.7}, "r²SCAN against HSE06": {"on_each_member's_sign": {"agree": 4, "disagree": 0}, "on_each_pair's_order": {"agree": 5, "disagree": 0, "too_close_to_tell": 1}, "mean_difference": 0.118, "mean_absolute_difference_as_percent_of_the_mean_size": 5.4, "mean_absolute_difference_in_changes_between_members_as_percent_of_their_mean_size": 1.9}}}]}